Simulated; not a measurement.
{"formula": "KAuSe", "space_group": "Cmcm", "property": "point defect", "of": {"defect": "Ba on K's site"}, "method": {"name": "HSE06 supercell at one k-point, with the atoms held where r²SCAN+rVV10 left them after a search in PBEsol, and corrected for its size", "program": "VASP 6.6.1, with our DFT code for the band gap and the permittivities, and pydefect 0.10.1 for the correction"}, "notes": ["Charges from +1 to −1 were calculated, in a supercell of 48 atoms whose images lie 12.3 Å apart. There, at one mean-value k-point, away from Γ, VASP relaxed eleven defect structures with PBEsol, and then, with r²SCAN+rVV10, the best at each charge that the defect held. A relaxation stops, often at its first step in the second functional, once it is predicted to gain under 4 meV more in the first or 8 meV in the second, and that gain is counted. One that runs out of steps may have up to 50 meV left. The size correction (after Kumagai and Oba) uses a static permittivity of 5.5 to 10.7 by axis.", "This Ba has its usual valence at a charge of +1, so at −1 the last electrons may be trapped on the host's atoms beside it. Only the nearest neighbours are listed, so longer bonds may be left out.", "The remaining notes are on the crystal's structure and ground state.", "The gap in r²SCAN+rVV10 is typically 20 to 30% too narrow, by our tests.", "With spin–orbit coupling a gap in r²SCAN+rVV10 is usually too narrow, so it needn't be nearer the real one than the gap without."], "caution": "Some of these results are doubtful; see the notes after them.", "values": {"host_band_gap_eV": 2.74, "stable_charges": null, "transition_levels": [{"charges": "+1/-1", "above_valence_band_eV": null, "below_conduction_band_eV": null}]}, "structure": {"cell": {"a": 6.413, "b": 8.099, "c": 6.593}, "sites": [["K", "4c", 0, 0.3641, 0.25], ["Au", "4a", 0, 0, 0], ["Se", "4c", 0, 0.7785, 0.25]], "relaxed_in": "r²SCAN+rVV10", "starting_structure": "a measured one from the Crystallography Open Database"}, "ground_state": {"method": "r²SCAN+rVV10", "program": "our DFT code", "energy_above_hull_meV_per_atom": 0, "magnetic_order": "none"}, "notes_on_the_results": {"notes": ["VASP then ran HSE06 on three of the defect's structures and on the perfect cell, with the atoms held. Those are the states that were stable in r²SCAN or might become so, and the hybrid hasn't tested any other charge. The valence-band top is the perfect cell's highest level, moved by r²SCAN's step from its k-point to the true top, and the gap of 2.7 eV is HSE06's by our DFT code. These values leave out spin–orbit coupling, which narrows the ground state's gap by 0.12 eV.", "As the Fermi level rises through the gap, the defect's charge seems to go from +1 to −1. (+1/−1) isn't settled: at a charge of 0, the study in r²SCAN, with self-interaction taken out, traps its electron, and the hybrid binds it less than that study does, and by under 0.6 eV if at all, on a structure from that study. Whatever that state's energy, the charges +1 and −1 cross 2.51 eV above the valence-band top and 0.23 eV below the conduction-band bottom, so the donor level is at least that deep. The charge of −1 may not be stable at all, since the state at a charge of 0 may lie lower.", "Counting from the valence-band top, the study from r²SCAN+rVV10's energies, in the same gap, has (+1/0) at 2.06 eV; (0/−1) unsettled at 2.52 eV. That study's energy at a charge of 0 isn't plain r²SCAN's, whose self-interaction tends to spread a carrier. The trapped electron's energy is taken from its orbital, as calculated in the same structure without that carrier. Not all of that study's levels are settled.", "At a charge of +1, it has 5 Se at 3.29 to 3.41 Å, 6 Au at 3.39 to 3.76 Å and 2 K at 4.09 Å, where K had 5 Se at 3.28 to 3.49 Å, 6 Au at 3.38 to 3.77 Å and 2 K at 3.96 Å. At a charge of −1, it has 6 Au at 3.21 to 3.76 Å, 5 Se at 3.26 to 3.56 Å and 2 K at 4.01 Å, where K had 5 Se at 3.28 to 3.49 Å, 6 Au at 3.38 to 3.77 Å and 2 K at 3.96 Å.", "With self-interaction taken out, the study in r²SCAN traps an electron 0.68 eV from the conduction-band bottom, at a charge of 0. Methods can differ by half an eV or more on such a carrier, even on one structure.", "These further numbers aren't settled. A state at a charge of 0 isn't counted, since a carrier is bound less than in r²SCAN with its self-interaction taken out. If it is counted, then by HSE06's own states, at +1, 0 and −1, the metastable (+1/0) lies 0.12 eV below the conduction-band bottom.", "HSE06 often makes so wide a gap too narrow, by a few tenths of an eV or, in the widest, by over 2 eV, so levels may lie further from one edge or both than is given, and one just inside the true gap may be missed."], "on_the_method": {"known_error": "Twenty donors' levels were 0.13 eV from measured ones on average, but the eight deeper than 0.1 eV were 0.3 off and the worst 1.2."}}, "run_times": {"this_property": ["Our DFT code, r²SCAN single point, 2 runs (6 atoms): 7 s (60 k-points) and 9 s (216 k-points) on 4 vCPUs (AMD EPYC).", "Our DFT code, r²SCAN single point with band energies, 3 runs (6 atoms, 60 k-points): from 7 s (bands at 16 k-points) to 11 s (bands at 76 k-points) on 4 vCPUs (AMD EPYC), summing to 26 s.", "Our DFT code, HSE06 single point with band energies (6 atoms, 64 k-points, bands at 3 k-points): 45 s on 16 vCPUs (AMD EPYC).", "Our DFT code, r²SCAN single point with band energies (6 atoms, 180 k-points, bands at 4 k-points): 11 s on 4 vCPUs (AMD EPYC).", "Our DFT code, r²SCAN DFPT Γ-point phonons, permittivity and Born charges with their ground state (6 atoms, 108 k-points, further k-points of its own for the field's response): 31 s on 16 vCPUs (AMD EPYC).", "pydefect, finite-size charge corrections, 18 runs: 2 to 4 s each on 4 vCPUs, summing to 42 s.", "Its runs, timed or not, include those on the perfect crystal, and the semilocal search for the defect's structures."]}}